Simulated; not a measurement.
{"formula": "Ba2Pd3PtSb4", "space_group": "P-4m2", "property": "plasma frequency and Fermi velocity", "method": {"name": "r²SCAN", "program": "The DFT code and BoltzTraP2 26.3.1", "known_error": "In our tests on 28 metals, its plasma frequencies missed the measured ones by 13% in the median and were mostly too high, most of all in the magnets Fe and FeSn, at 1.7 and 2.6 times the measured."}, "notes": ["BoltzTraP2 interpolated the bands from 550 irreducible k-points. The sums over the Fermi surface are at 300 K, without spin–orbit coupling. The plasma frequency is Drude's, unscreened. All electrons are taken to have one mean free path λ, which isn't calculated. Correlations that make electrons heavier are left out."], "values": {"plasma_frequency_eV": 3.81, "rms_fermi_velocity_1e5_m_per_s": 5.0, "resistivity_times_mean_free_path_1e-16_ohm_m2": 19.3, "lowest_plasma_frequency_eV": 1.5, "highest_plasma_frequency_eV": 4.55, "resistivity_times_mean_free_path_along_best_axis_1e-16_ohm_m2": 13.9, "resistivity_times_mean_free_path_along_worst_axis_1e-16_ohm_m2": 83.0}, "structure": {"cell": {"a": 4.776, "c": 10.753}, "sites": [["Ba", "2g", 0, 0.5, 0.2446], ["Pd", "1a", 0, 0, 0], ["Pd", "2g", 0, 0.5, 0.6236], ["Pt", "1b", 0.5, 0.5, 0], ["Sb", "1c", 0.5, 0.5, 0.5], ["Sb", "1d", 0, 0, 0.5], ["Sb", "2g", 0, 0.5, 0.8787]], "relaxed_in": "r²SCAN", "starting_structure": "a calculated one from the Alexandria database"}, "ground_state": {"method": "r²SCAN", "program": "dft", "energy_above_hull_meV_per_atom": 13, "magnetic_order": "none"}, "notes_on_the_results": {"notes": ["The plasma frequency is 4.55 eV in the ab plane and 1.50 along c, with a root mean square of 3.81. On their own k-mesh, these sums have 0.54 states per eV and atom at the Fermi level.", "The resistivity times λ is 13.9 × 10⁻¹⁶ Ω m² in the ab plane and 83.0 along c, with a harmonic mean of 19.3."]}, "run_times": {"this_property": ["r²SCAN single point with band energies (10 atoms, 192 k-points, bands at 40 k-points): 34 s on 4 vCPUs (AMD EPYC).", "r²SCAN single point with band energies, 6 runs (10 atoms, 192 k-points): from 17 s (bands at 93 k-points) to 41 s (bands at 320 k-points) on 16 vCPUs (AMD EPYC), summing to 3.2 min.", "BoltzTraP2, band interpolation and Boltzmann transport, 4 runs (10 atoms, 5 bands): from 5 s (40 irreducible k-points) to 7 s (550 irreducible k-points) on 4 vCPUs (AMD EPYC), summing to 22 s.", "Together these used 56 vCPU-minutes."]}}